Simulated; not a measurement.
{"formula": "Na3Si17", "space_group": "Fd-3m", "property": "sound speeds, the Debye temperature, and rough estimates of the thermal conductivity", "method": {"name": "Christoffel's equation for sound, starting from the crystal as relaxed in r²SCAN", "program": "VASP 6.6.1", "run_in": "r²SCAN", "by_quantity": ["Debye temperature, longitudinal speed of sound, transverse speed of sound: r²SCAN, from the elastic constants"], "in_general": "The elastic constants, from strained cells in the ground state's own method, give the speeds and the Debye temperature. Cahill's model gives the conductivity of a glass, and Slack's formula a rough one for the crystal, with no scattering calculated and the anharmonicity guessed from Poisson's ratio. In our test on 51 measured crystals, with r²SCAN's elastic constants, Slack's was typically off by a factor of 2.6, either way. The ground state's own program gives the stresses. Our own scripts fit the elastic constants to them, and apply the published formulas."}, "values": {"longitudinal_sound_speed_of_a_polycrystal_in_km/s": 8.1, "shear_sound_speed_of_a_polycrystal_in_km/s": 4.7, "Debye_mean_of_the_sound_speeds_in_km/s": 5.21, "highest_sound_speed_in_any_direction_in_km/s": 8.1, "lowest_sound_speed_in_any_direction_in_km/s": 4.69, "acoustic_impedance_of_a_polycrystal_in_MRayl": 18.5, "Debye_temperature_from_the_elastic_constants_in_K": 573, "least_lattice_thermal_conductivity_at_300_K_by_Cahill's_model_in_W/(m_K)": 1.07, "lattice_thermal_conductivity_at_300_K_by_Slack's_formula_in_W/(m_K)": null}, "structure": {"origin_choice": 2, "cell": {"a": 14.706}, "sites": [["Na", "8a", 0.125, 0.125, 0.125], ["Na", "16d", 0.5, 0.5, 0.5], ["Si", "8b", 0.375, 0.375, 0.375], ["Si", "32e", 0.2822, 0.2822, 0.2822], ["Si", "96g", 0.0674, 0.0674, 0.8711]], "relaxed_in": "r²SCAN", "starting_structure": "a measured one from the Crystallography Open Database"}, "notes_on_the_results": {"notes": ["Sound, from the elastic constants by VASP's r²SCAN: in a polycrystal 8.10 km/s lengthwise and 4.70 in shear, from a bulk modulus of 82.5 GPa, a shear modulus of 50.4 GPa and a density of 2.28 g/cm³. Its acoustic impedance is 18.5 MRayl.", "The three waves' speeds in km/s are 8.10, 4.69 and 4.69 along a. Over all directions they range from 4.69 to 8.10.", "Debye temperature: 573 K, from a mean speed of 5.21 km/s, which is over the single crystal's directions and weights the slowest waves most.", "Cahill's model gives 1.07 W/(m K) at 300 K for the conductivity that its lattice would have as a glass, which is roughly the least that it could have.", "In r²SCAN it is a metal, whose electrons carry and scatter heat, so Slack's estimate is left out."]}, "run_times": {"this_calculation": ["The learned potential PET-OMat, finite-difference Hessian to precondition DFT's relaxation, 2 runs (40 atoms): 14 s each on 4 vCPUs (AMD EPYC).", "VASP, r²SCAN relaxation in a fixed cell for the elastic constants, 2 runs (40 atoms, 6×6×6 k-mesh, 4 steps): 48 to 55 min each on 32 vCPUs.", "Together these used 55 vCPU-hours."]}}